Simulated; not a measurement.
{"formula": "Tl2VSe2F", "space_group": "P2_1/m", "property": "relaxed structure and formation energy", "method": {"name": "r²SCAN", "program": "our DFT code", "known_error": "On compounds other than oxides and halides in our tests, it missed measured formation enthalpies by 0.06 eV per atom and volumes by 1.6% on average. Its competing phases and elements may have used any of our builds. Put on one zero, their energies agreed within 0.13 meV per atom in nine of ten, but about one magnetic run in fifty ended in another state."}, "notes": ["A learned potential took the relaxation's first steps, and DFT finished it. No distortion of lower symmetry was looked for, except any that an order of spins or orbitals brings, so the crystal may be unstable against one.", "The values with spin–orbit coupling rest on a further run, with no atom moved and the spins started along c. All the others leave it out. In our tests on six compounds, our DFT code and VASP differed by 0.01 eV per atom on average in the coupling's effect on the formation energy.", "The hull is built from a list of measured and predicted phases of these elements, in the same method. Most of those were relaxed by a learned potential and then loosely by DFT, which in a few left the potential's cell as it was.", "In our tests the cohesive energies of 22 transition metals missed by 0.4 eV per atom on average, and a compound carries its elements' errors in proportion.", "Without spin–orbit coupling, which lowers free atoms of Tl, Pb, Bi and Po, the cohesive energy is too high.", "A label such as Tl1 counts that element's sites, in the structure's order.", "The formation energy is relative to hcp Tl, bcc V, trigonal Se and F₂ molecules.", "Our list of phases has no other structure of this formula, so none was compared.", "r²SCAN can choose the wrong magnetic order, or give one to a crystal that really has none."], "caution": "Some of these results are doubtful; see the notes after them.", "values": {"formation_energy_eV_per_atom": -1.133, "energy_above_hull_meV_per_atom": 110, "cohesive_energy_eV_per_atom": 3.6, "band_gap_eV": 0.39, "gap_is_direct": false, "least_direct_gap_eV": 0.49, "density_g_per_cm3": 7.65, "volume_Å3_per_atom": 23.03, "magnetic_order": "ferromagnetic", "kind_of_order_is_decided_in_this_method": false, "net_moment_μB_per_formula_unit": 2.0, "formation_energy_with_spin_orbit_eV_per_atom": -1.083, "band_gap_with_spin_orbit_eV": 0.36, "dimensions_of_bonding": 3, "is_polar": false, "nearest_neighbours_Å": {"Tl–F": 2.43, "V–Se": 2.5}, "neighbours": {"Tl1": "2 F at 2.84 Å, 3 Se (2 at 3.07 and 1 at 3.19 Å) and 2 Tl at 3.51 Å", "Tl2": "3 F (1 at 2.43 and 2 at 2.65 Å), 2 Se at 3.47 Å and 2 Tl at 3.51 Å [1 more Se at 3.74 Å]", "V": "6 Se (1 at 2.50, 4 at 2.61 and 1 at 2.64 Å) [VSe₆ octahedron, angles 79 to 98°]", "Se1": "3 V (2 at 2.61 and 1 at 2.64 Å) and 2 Tl at 3.07 Å", "Se2": "3 V (1 at 2.50 and 2 at 2.61 Å) and 3 Tl (1 at 3.19 and 2 at 3.47 Å)", "F": "5 Tl (1 at 2.43, 2 at 2.65 and 2 at 2.84 Å)"}, "shortest_distances_of_other_pairs_Å": {"V–V": 3.37}, "lowest_mixture_of_other_formulas": [{"formula": "Tl2Se", "space_group": "P31m", "share_of_atoms": 0.365, "formation_energy_eV_per_atom": -0.451, "structure_is_by_analogy": true}, {"formula": "TlV3F9", "space_group": "P6/mmm", "share_of_atoms": 0.241, "formation_energy_eV_per_atom": -3.072, "structure_is_from": "Alexandria"}, {"formula": "V3Se4", "space_group": "C2/m", "share_of_atoms": 0.204, "formation_energy_eV_per_atom": -1.047, "structure_is_from": "the Materials Project"}, {"formula": "Tl3VSe4", "space_group": "I-43m", "share_of_atoms": 0.191, "formation_energy_eV_per_atom": -0.658, "structure_is_from": "the Materials Project"}], "energy_above_that_mixture_meV_per_atom": 110}, "structure": {"cell": {"a": 6.348, "b": 3.846, "c": 11.4, "beta": 96.71}, "sites": [["Tl", "2e", 0.084, 0.25, 0.3122], ["Tl", "2e", 0.3501, 0.25, 0.6212], ["V", "2e", 0.7172, 0.25, 0.998], ["Se", "2e", 0.0638, 0.25, 0.8904], ["Se", "2e", 0.4442, 0.25, 0.1389], ["F", "2e", 0.6873, 0.25, 0.5402]], "relaxed_in": "r²SCAN", "before_relaxation": {"source": "a calculated one, made by putting other elements into a structure from the Materials Project or the Crystallography Open Database and relaxing it with the learned potential PET-OMat", "space_group": "P-3m1", "cell": {"a": 3.846, "c": 11.04}, "sites": [["Tl", "2d", "1/3", "2/3", 0.3451], ["V", "1a", 0, 0, 0], ["Se", "2d", "1/3", "2/3", 0.8765], ["F", "1b", 0, 0, 0.5]]}}, "notes_on_the_results": {"notes": ["The crystal's relaxation began in space group P-3m1 with 6 atoms in the primitive cell, and didn't keep that symmetry.", "Through its 3 Se and 2 F, Tl1 shares edges with 5 Tl and 3 V, and corners with 2 Tl (Tl–F–Tl 154°) and 3 V. Through its 2 Se and 3 F, Tl2 shares edges with 7 Tl and 1 V, and corners with 2 Tl (Tl–F–Tl 154°) and 4 V. Through its 6 Se, V shares edges with 4 Tl and 6 V, and corners with 7 Tl.", "The magnetic order is undecided, since an order that lay near or below parallel spins in rougher runs has no final run on this structure.", "The band gap is indirect, from the zone-boundary point k = (0.5, 0, −0.5) to a point near k = (0, 0.07, 0). Both edges of the gap belong to the majority spin. The least direct gap within one spin lies at a point near k = (0.09, 0.09, −0.12). Here k is in the reciprocal axes of the conventional cell.", "Spin–orbit coupling changes the gap by at most a third, and on average narrows the direct gaps by under a third of the least one, so the bands are taken not to be inverted by it.", "Without a U, the gap in r²SCAN of a compound with moments on an open d shell can be several times too narrow."]}, "run_times": {"relaxation_and_ground_state": ["Our DFT code, r²SCAN single point, 6 runs (6 atoms): from 5 s (72 k-points, spin-polarised) to 16 s (144 k-points, spin-polarised, light settings) on 4 vCPUs (AMD EPYC), summing to 47 s.", "Our DFT code, r²SCAN single point, 12 runs (spin-polarised): from 5 s (12 atoms, 200 k-points, light settings) to 45 s (24 atoms, 144 k-points, light settings) on 16 vCPUs, summing to 3.8 min.", "Our DFT code, r²SCAN relaxation, 11 runs (spin-polarised): from 10 s (12 atoms, 160 k-points, 2 steps) to 2.4 min (24 atoms, 40 k-points, 25 steps) on 16 vCPUs, summing to 8.0 min.", "Our DFT code, r²SCAN single point, 4 runs (6 atoms, spin-polarised, light settings): from 9 s (144 k-points) to 20 s (576 k-points) on 4 vCPUs (AMD EPYC), summing to 64 s.", "Our DFT code, r²SCAN single point (12 atoms, 216 k-points, spin-polarised, light settings): 6 s on 16 vCPUs (AMD EPYC).", "Our DFT code, r²SCAN single point with band energies, 5 runs (12 atoms, spin-polarised): from 8 s (144 k-points, bands at 15 k-points) to 31 s (144 k-points, bands at 148 k-points) on 16 vCPUs, summing to 74 s.", "Our DFT code, r²SCAN+SOC single point with band energies, 2 runs (12 atoms, 48 k-points): 16 s (with a search for the band edges over many further k-points) and 25 s (bands at 19 k-points) on 16 vCPUs.", "Together these used 3.8 vCPU-hours."]}}